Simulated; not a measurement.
{"formula": "AcBiSnO6", "space_group": "P-31c", "property": "refractive index and optical absorption", "method": {"name": "r²SCAN by independent particles, moved to HSE06's gap, without excitons, local fields, phonons or spin–orbit coupling", "program": "dft", "known_error": "In our tests on 54 crystals with direct gaps over 1.2 eV, it missed the refractive index measured below the gap by 3% on average, while Abbe numbers were about a quarter too high, and absorption near the edge was often only half the measured."}, "notes": ["If p, d or f levels of Bi form a band edge, spin–orbit coupling mixes them, which can brighten a weak or forbidden transition, though not one that parity forbids.", "The onsets share the error of HSE06's gap. In our tests on 31 oxides and halides of Zn, Cd, Ga, In, Ge, Sn or Sb, HSE06's gap was nearly always narrower than the measured one, by 0.55 eV on average.", "The remaining notes are on the crystal's structure and ground state.", "The gap of an oxide of Zn, Cd, In or tetravalent Sn in r²SCAN is often half the real one."], "caution": "Some of these results are doubtful; see the notes after them.", "values": {"refractive_index_at_long_wavelengths": 1.96, "electronic_permittivity": 3.85, "refractive_index_at_589_nm": 2.01, "refractive_index_at_589_nm_by_polarisation": {"across c": 2.03, "along c": 1.98}, "birefringence_at_long_wavelengths": 0.046, "birefringence_at_589_nm": 0.05, "abbe_number": 24, "onset_of_direct_absorption_at_1_per_μm_eV": 3.91, "onset_above_band_gap_eV": 0.51, "onset_of_direct_absorption_at_10_per_μm_eV": 4.22, "direct_absorption_at_589_nm_per_μm": 0, "efficiency_of_an_ideal_solar_cell_0.5_μm_thick_by_direct_absorption_percent": 0.3}, "structure": {"cell": {"a": 5.493, "c": 10.813}, "sites": [["Bi", "2c", "1/3", "2/3", 0.25], ["Ac", "2b", 0, 0, 0], ["Sn", "2d", "2/3", "1/3", 0.25], ["O", "12i", 0.0044, 0.3721, 0.6429]], "relaxed_in": "r²SCAN", "starting_structure": "a calculated one from the Alexandria database"}, "ground_state": {"method": "r²SCAN", "program": "dft", "energy_above_hull_meV_per_atom": 0, "magnetic_order": "none"}, "notes_on_the_results": {"notes": ["Every transition is moved up by 0.94 eV, which makes the least direct gap 3.48 eV, as in HSE06. The band gap in HSE06 is 3.41 eV, and without phonons nothing is absorbed between the two.", "The transition across r²SCAN's least direct gap, at Γ, is weak: its Kane energy 2|p|²/m is 0.04 eV, as a mean over polarisations (0.07 across c and 0.00 along c). That is summed over the 2 transitions within about 0.03 eV of the lowest. The first transition at that point whose mean Kane energy is 1 eV or more lies 0.58 eV higher.", "Direct absorption that is under 1 per μm, but can still matter in a thick piece, begins at the least direct gap of 3.48 eV.", "The polarisations' onsets lie close together: their spread, from where one reaches 1 per μm to where all do, is 0.03 eV.", "Up to 10 eV, the mean ε₂, smoothed by 0.1 eV, has peaks of 3.5 at 4.7 eV, 1.5 at 6.5 eV, 4.6 at 7.8 eV and 5.0 at 9.4 eV.", "Spin–orbit coupling, which is left out, narrows the least direct gap by 0.10 eV, and may move the onsets by as much."]}, "run_times": {"this_property": ["HSE06 single point with band energies (18 atoms, 48 k-points, bands at 3 k-points): 44 s on 32 vCPUs (Intel Xeon).", "r²SCAN single point with independent-particle optics, 2 runs (18 atoms, 75 k-points): 29 s (1 k-point for the optics, 54 empty bands) and 16 min (83 empty bands, k·p interpolation between the k-points) on 4 vCPUs (Intel Xeon).", "Together these used 91 vCPU-minutes."]}}